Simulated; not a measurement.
{"formula": "FrSc(SeO4)2", "space_group": "P-3", "property": "point defect", "of": {"defect": "interstitial H"}, "method": {"name": "HSE06 supercell at one k-point, with the atoms held where r²SCAN left them after a search in PBEsol, and corrected for its size", "program": "VASP 6.6.1, with our DFT code for the band gap and the permittivities, and pydefect 0.10.1 for the correction", "known_error": "This sort of defect wasn't checked systematically, but donors' levels deeper than 0.1 eV were 0.3 eV from measured ones on average, and anion vacancies' 0.5 eV."}, "notes": ["Charges from +1 to −1 were calculated, in a supercell of 48 atoms whose images lie 10.5 Å apart. There, at one mean-value k-point, away from Γ, VASP relaxed twelve defect structures with PBEsol, and then, with r²SCAN, the best at each charge that the defect held. A relaxation stops, often at its first step in the second functional, once it is predicted to gain under 4 meV more in the first or 8 meV in the second, and that gain is counted. One that runs out of steps may have up to 50 meV left. The size correction (after Kumagai and Oba) uses a static permittivity of 7.2 to 7.3 by axis.", "Only its likeliest places were calculated, so a lower one may have been missed. Only the nearest neighbours are listed, so longer bonds may be left out.", "The remaining notes are on the crystal's structure and ground state.", "Nearly all the compounds of Fr from which the hull is built are copies of like elements' compounds, so a missing competing phase is likelier than usual.", "The gap in r²SCAN is typically 20 to 30% too narrow, by our tests."], "caution": "Some of these results are doubtful; see the notes after them.", "values": {"host_band_gap_eV": 6.21, "stable_charges": [1, -1], "transition_levels": [{"charges": "+1/-1", "above_valence_band_eV": 3.38, "below_conduction_band_eV": 2.83}]}, "structure": {"cell": {"a": 5.263, "c": 9.144}, "sites": [["Fr", "1a", 0, 0, 0], ["Sc", "1b", 0, 0, 0.5], ["Se", "2d", "1/3", "2/3", 0.304], ["O", "2d", "1/3", "2/3", 0.1271], ["O", "6g", 0.0678, 0.3486, 0.3646]], "relaxed_in": "r²SCAN", "starting_structure": "a guess, made by putting other elements into another crystal's structure, with its cell estimated from like compounds, by learned potentials and a fit to DFT's volumes"}, "ground_state": {"method": "r²SCAN", "program": "our DFT code", "energy_above_hull_meV_per_atom": 0, "magnetic_order": "none"}, "notes_on_the_results": {"notes": ["VASP then ran HSE06 on four of the defect's structures and on the perfect cell, with the atoms held. Those are the states that were stable in r²SCAN or might become so, and the hybrid hasn't tested any other charge. The valence-band top is the perfect cell's highest level, moved by r²SCAN's step from its k-point to the true top, and the gap of 6.2 eV is HSE06's by our DFT code. These values leave out spin–orbit coupling, which narrows the ground state's gap by 0.04 eV.", "As the Fermi level rises through the gap, the defect's charge goes from +1 to −1. (+1/−1) lies 3.38 eV above the valence-band top and 2.83 eV below the conduction-band bottom. It takes more than one electron at once (negative U), and there the charge 0 lies 0.45 eV higher.", "Counting from the valence-band top, the study from r²SCAN's energies, in the same gap, has (+1/−1) at 3.25 eV.", "At a charge of +1, it has 1 O at 1.07 Å. At a charge of −1, it has 1 O at 0.97 Å, and one O atom has moved 1.1 Å towards it.", "In r²SCAN the lowest state at a charge of −1 came from the proton's own structure, and lies 0.55 eV below the best from the other starting structures.", "HSE06 often makes so wide a gap too narrow, by a few tenths of an eV or, in the widest, by over 2 eV, so levels may lie further from one edge or both than is given, and one just inside the true gap may be missed."]}, "run_times": {"this_property": ["Our DFT code, r²SCAN single point (12 atoms, 48 k-points): 10 s on 4 vCPUs (Intel Xeon).", "Our DFT code, HSE06 single point (12 atoms, 32 k-points): 19 s on 16 vCPUs (AMD EPYC).", "Our DFT code, r²SCAN single point with band energies (12 atoms, 144 k-points, bands at 4 k-points): 18 s on 4 vCPUs (Intel Xeon).", "Our DFT code, r²SCAN DFPT Γ-point phonons, permittivity and Born charges with their ground state (12 atoms, 48 k-points, 4×4×4 k-mesh for the field's response in a reduced basis, 128-point k-mesh for the sum of the electric susceptibility): 4.0 min on 16 vCPUs (Intel Xeon).", "pydefect, finite-size charge corrections, 16 runs: 1 to 2 s each on 4 vCPUs, summing to 30 s.", "Its runs, timed or not, include those on the perfect crystal, and the semilocal search for the defect's structures."]}}